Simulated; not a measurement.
{"formula": "GeSi", "crystal": "ordered SiGe", "space_group": "F-43m", "property": "how much a point defect lowers the lattice thermal conductivity", "of": {"defect": "Ta on Ge's site", "site": "4a (0, 0, 0)", "charge": -1, "unpaired_electrons": 2, "guest's_distance_from_that_site_in_r²SCAN_Å": 0.0, "masses_amu": {"Ta": 180.9, "Ge": 72.6}, "1e20_per_cm3_as_percent_of_the_atoms": 0.21}, "series": ["Defects on Ge's site in ordered SiGe, at a charge of −1, as scatterers of heat", "Ta on Ge's site in ordered SiGe, at each charge, as a scatterer of heat", "Ta on Ge's site in different crystals, at a charge of −1, as a scatterer of heat"], "method": {"programs": "VASP 6.6.1 for the forces, phono3py 4.13 for three-phonon scattering and the Boltzmann equation, FourPhonon 1.3 for four-phonon scattering, and our own scripts for the sum over the three lowest branches, isotope scattering (by Tamura's formula), relaxations, force constants and T-matrix", "steps": ["The defect's spin and starting structure were taken from a separate search of ours in VASP, among several structures. By that search's energies in r²SCAN, set against HSE06's band edges, this is its stable charge for Fermi levels from 0.55 to 1.09 eV above the valence-band top, in a gap of 1.09 eV.", "It was relaxed in r²SCAN in supercells of 64 and 216 sites, and from r²SCAN's structure in HSE06 and in PBEsol in 64, each at that method's own lattice constants, in a uniform background charge, with its spin held. Since one k-point can distort a defect in the small supercell, r²SCAN relaxed it there with 4 symmetric ones, and the force that one alone then leaves was taken out of the other two methods' relaxations. Its distances and stretching constants are given for the large supercell in r²SCAN, and for the small one in the other two. ", "In each of those, force constants were calculated for the guest and its first neighbours, and for any far-moved or spin-bearing atoms and their neighbours, by moves of ±0.02 Å, with symmetry used for equivalent atoms. In r²SCAN's small supercell that was done for the nearest 17 atoms, out to about the second neighbours, and every method takes the outer ones' part from there. HSE06 and PBEsol take the change from the small supercell to the large one from r²SCAN. Further out, to about 11 Å, the change in the force constants comes from the defect's strain and the pure crystal's third-order constants.", "Each phonon's rate of scattering is the T-matrix's, which holds to all orders for one defect in an endless crystal (after Mingo and others, 2010). It's averaged over the defect's orientations, multiplied by the concentration, and added to the phonon's other rates. A rate that is given for a frequency is a weighted mean over the phonons within about 12% of it, each scaled to it as the fourth power (or within about 20% and as the square, for the pure crystal's). So near a sharp resonance it can be far from the rate at that very frequency. Mass and bonds interfere, so their separate parts don't add up to the whole. A resonance here is a frequency at which one scattering channel's phase shift rises through an odd multiple of π/2, where that channel scatters as strongly as it can. It may be sharp or very broad, and is counted only if the shift goes on by at least 0.1π before it falls back. The shifts are found with the crystal's spectrum smoothed over about 0.2% of its highest frequency, so a resonance that needs a sharper feature of that spectrum, such as a flat band's edge, isn't counted. In 200 tests on coarser grids of frequencies and wavevectors, 96% gave the same result within 3%. In the others the lowest resonance moved by up to 60%, or was found on only one grid.", "The pure crystal was relaxed in each method, at 0 K and with no thermal expansion. HSE06's was relaxed in r²SCAN with the hybrid's change in the forces and stress added, as found in a supercell of 64 atoms.", "Its harmonic force constants come from moving each atom by ±0.02 Å, in r²SCAN in a supercell of 216 atoms. HSE06's and PBEsol's are those, plus the method's own difference from r²SCAN in 64 atoms. Each supercell has one k-point, away from Γ, and a cutoff of 420 eV. The host's Ge has its d shell in the PAW core. The dipoles' long-range part has VASP's Born charges in PBEsol, and the electronic permittivity in r²SCAN from our DFT code.", "Its third- and fourth-order constants were fitted to the forces in small, randomly shaken supercells, in r²SCAN and in PBEsol. HSE06 has no fit of its own. It takes r²SCAN's, with the third order multiplied by 1.01, the ratio of the two methods' cubic forces in one shaken supercell.", "The conductivity is the lattice's alone, with three-phonon, four-phonon and natural isotope scattering, and is a mean over directions unless one is named. Relaxation times were summed over a mesh of 29,791 wavevectors, except in the three lowest branches, which our own script summed over 6,000 distinct ones that crowd towards Γ. There the three- and four-phonon rates are interpolated, with the three-phonon ones near Γ calculated on meshes two and four times as fine. For longer waves than were calculated, both are taken to fall as the square of the frequency. What the full solution of the Boltzmann equation adds to the relaxation times' result was taken from a mesh of 9,261 wavevectors, and the tunnelling between branches was added."], "known_error": "This method missed our pass mark against measurements at 300 K. For 11 impurities that give few free carriers, r²SCAN's added thermal resistivity is typically off by a factor of 1.6, either way, where the mark was 1.5. The worst three are off by 2.5 to 3, and the conductivity itself typically by 22%. Of 21 pairs of their samples that differ clearly, 15 are in the right order. A twelfth impurity gave no result. It's much worse for dopants that give free carriers. For five in Si, 3C-SiC and GaN, the measured added resistivity is typically four times r²SCAN's, and can be far more, probably because the carriers' own scattering is left out. So these values aren't those of a crystal with that many free carriers. The change in the force constants is cut off beyond the nearest atoms, in every method alike. Against r²SCAN's own forces for a frozen sound wave, on ten dopants, that put the bonds' part of the scattering off by about 10% in the middle of the acoustic band, and by a typical factor of 1.5 (2.7 at worst) at the lowest frequencies tested, either way. Against published calculations of 12 defects, r²SCAN's added resistivity is within 40% for nine. For three shallow dopants it's about two to four times smaller than theirs, which we haven't explained."}, "results": {"r²SCAN": {"mean_conductivity_at_300_K_without_free_carriers_W_per_m_K": {"pure": 128, "1e17 per cm³": 127, "1e18 per cm³": 117, "1e19 per cm³": 84.5, "1e20 per cm³": 40.3, "1e21 per cm³": 15.2}, "defects_per_cm3_that_lower_it_by": {"a tenth": 1.3e+18, "half": 2.8e+19}, "with_1e20_defects_per_cm3": {"fall_at_300_K_percent": 69, "added_thermal_resistivity_at_300_K_m_K_per_kW": 17, "conductivity_at_300_K_with_part_of_the_scattering_W_per_m_K": {"the change of mass alone": 51.6, "the change of the bonds alone": 56.1}, "other_conductivities_W_per_m_K": {"at 200 K": {"pure": 194, "with_defects": 56.2}, "at 400 K": {"pure": 95.0, "with_defects": 32.8}, "at 600 K": {"pure": 61.1, "with_defects": 24.9}, "with boundaries that limit free paths to 20 nm, at 300 K": {"pure": 10.5, "with_defects": 7.15}, "with boundaries that limit free paths to 100 nm, at 300 K": {"pure": 29.5, "with_defects": 13.5}, "with boundaries that limit free paths to 1000 nm, at 300 K": {"pure": 73.1, "with_defects": 22.2}}, "below_which_half_of_the_heat_is_carried_by_relaxation_times_at_300_K": {"frequency_THz": {"pure": 2.1}, "free_path_nm": {"pure": 780}}, "mean_scattering_rates_of_phonons_at_300_K_per_ns": {"0.5 THz": {"by_the_defects": 0.055, "by_their_mass_alone": 0.023, "by_their_bonds_alone": 0.031, "in_the_pure_crystal": 0.74}, "1 THz": {"by_the_defects": 1.1, "by_their_mass_alone": 0.47, "by_their_bonds_alone": 0.52, "in_the_pure_crystal": 1.9}, "1.5 THz": {"by_the_defects": 9.0, "by_their_mass_alone": 4.2, "by_their_bonds_alone": 3.1, "in_the_pure_crystal": 2.6}, "2 THz": {"by_the_defects": 160, "by_their_mass_alone": 48, "by_their_bonds_alone": 15, "in_the_pure_crystal": 4.0}, "3 THz": {"by_the_defects": 130, "by_their_mass_alone": 56, "by_their_bonds_alone": 110, "in_the_pure_crystal": 22}, "4 THz": {"by_the_defects": 77, "by_their_mass_alone": 35, "by_their_bonds_alone": 57, "in_the_pure_crystal": 33}}}, "lowest_resonance": {"frequency_THz": 2.2}, "the_guest's_neighbours": [{"to": "4 Si", "distance_Å": 2.49, "stretching_constant_eV_per_Å2": 10.0}], "Ge's_neighbours_in_the_pure_crystal": [{"to": "4 Si", "distance_Å": 2.4, "stretching_constant_eV_per_Å2": 7.3}], "principal_stiffnesses_against_moving_that_atom_alone_eV_per_Å2": {"Ta": [16.0, 16.0, 16.0], "Ge in the pure crystal": [12.7, 12.7, 12.7]}}, "HSE06": {"mean_conductivity_at_300_K_without_free_carriers_W_per_m_K": {"pure": 133, "1e17 per cm³": 132, "1e18 per cm³": 121, "1e19 per cm³": 87.3, "1e20 per cm³": 42.1, "1e21 per cm³": 16.0}, "defects_per_cm3_that_lower_it_by": {"a tenth": 1.2e+18, "half": 2.7e+19}, "with_1e20_defects_per_cm3": {"fall_at_300_K_percent": 68, "added_thermal_resistivity_at_300_K_m_K_per_kW": 16, "conductivity_at_300_K_with_part_of_the_scattering_W_per_m_K": {"the change of mass alone": 54.8, "the change of the bonds alone": 57.3}, "other_conductivities_W_per_m_K": {"at 200 K": {"pure": 203, "with_defects": 59.1}, "at 400 K": {"pure": 99.5, "with_defects": 34.3}, "at 600 K": {"pure": 64.4, "with_defects": 26.0}, "with boundaries that limit free paths to 20 nm, at 300 K": {"pure": 10.7, "with_defects": 7.31}, "with boundaries that limit free paths to 100 nm, at 300 K": {"pure": 30.5, "with_defects": 13.8}, "with boundaries that limit free paths to 1000 nm, at 300 K": {"pure": 75.5, "with_defects": 22.5}}, "below_which_half_of_the_heat_is_carried_by_relaxation_times_at_300_K": {"frequency_THz": {"pure": 2.2}, "free_path_nm": {"pure": 810}}, "mean_scattering_rates_of_phonons_at_300_K_per_ns": {"0.5 THz": {"by_the_defects": 0.056, "by_their_mass_alone": 0.022, "by_their_bonds_alone": 0.033, "in_the_pure_crystal": 0.68}, "1 THz": {"by_the_defects": 1.1, "by_their_mass_alone": 0.46, "by_their_bonds_alone": 0.55, "in_the_pure_crystal": 1.9}, "1.5 THz": {"by_the_defects": 9.8, "by_their_mass_alone": 4.0, "by_their_bonds_alone": 3.3, "in_the_pure_crystal": 2.6}, "2 THz": {"by_the_defects": 200, "by_their_mass_alone": 45, "by_their_bonds_alone": 16, "in_the_pure_crystal": 3.8}, "3 THz": {"by_the_defects": 140, "by_their_mass_alone": 57, "by_their_bonds_alone": 130, "in_the_pure_crystal": 22}, "4 THz": {"by_the_defects": 79, "by_their_mass_alone": 35, "by_their_bonds_alone": 61, "in_the_pure_crystal": 30}}}, "lowest_resonance": {"frequency_THz": 2.1}, "the_guest's_neighbours": [{"to": "4 Si", "distance_Å": 2.48, "stretching_constant_eV_per_Å2": 10.3}], "Ge's_neighbours_in_the_pure_crystal": [{"to": "4 Si", "distance_Å": 2.4, "stretching_constant_eV_per_Å2": 7.7}], "principal_stiffnesses_against_moving_that_atom_alone_eV_per_Å2": {"Ta": [16.0, 16.0, 16.0], "Ge in the pure crystal": [13.1, 13.1, 13.1]}}, "PBEsol": {"mean_conductivity_at_300_K_without_free_carriers_W_per_m_K": {"pure": 107, "1e17 per cm³": 106, "1e18 per cm³": 97.6, "1e19 per cm³": 71.5, "1e20 per cm³": 35.9, "1e21 per cm³": 13.7}, "defects_per_cm3_that_lower_it_by": {"a tenth": 1.1e+18, "half": 3.1e+19}, "with_1e20_defects_per_cm3": {"fall_at_300_K_percent": 67, "added_thermal_resistivity_at_300_K_m_K_per_kW": 19, "conductivity_at_300_K_with_part_of_the_scattering_W_per_m_K": {"the change of mass alone": 48.1, "the change of the bonds alone": 45.8}, "other_conductivities_W_per_m_K": {"at 200 K": {"pure": 168, "with_defects": 50.2}, "at 400 K": {"pure": 77.5, "with_defects": 29.0}, "at 600 K": {"pure": 48.1, "with_defects": 21.5}, "with boundaries that limit free paths to 20 nm, at 300 K": {"pure": 9.7, "with_defects": 6.57}, "with boundaries that limit free paths to 100 nm, at 300 K": {"pure": 26.1, "with_defects": 12.2}, "with boundaries that limit free paths to 1000 nm, at 300 K": {"pure": 61.0, "with_defects": 19.6}}, "below_which_half_of_the_heat_is_carried_by_relaxation_times_at_300_K": {"frequency_THz": {"pure": 1.9}, "free_path_nm": {"pure": 840}}, "mean_scattering_rates_of_phonons_at_300_K_per_ns": {"0.5 THz": {"by_the_defects": 0.085, "by_their_mass_alone": 0.029, "by_their_bonds_alone": 0.055, "in_the_pure_crystal": 0.9}, "1 THz": {"by_the_defects": 1.7, "by_their_mass_alone": 0.63, "by_their_bonds_alone": 0.97, "in_the_pure_crystal": 2.1}, "1.5 THz": {"by_the_defects": 22, "by_their_mass_alone": 7.0, "by_their_bonds_alone": 6.5, "in_the_pure_crystal": 2.7}, "2 THz": {"by_the_defects": 220, "by_their_mass_alone": 110, "by_their_bonds_alone": 80, "in_the_pure_crystal": 7.5}, "3 THz": {"by_the_defects": 92, "by_their_mass_alone": 32, "by_their_bonds_alone": 88, "in_the_pure_crystal": 34}, "4 THz": {"by_the_defects": 74, "by_their_mass_alone": 31, "by_their_bonds_alone": 65, "in_the_pure_crystal": 35}}}, "lowest_resonance": {"frequency_THz": 1.9}, "the_guest's_neighbours": [{"to": "4 Si", "distance_Å": 2.47, "stretching_constant_eV_per_Å2": 10.2}], "Ge's_neighbours_in_the_pure_crystal": [{"to": "4 Si", "distance_Å": 2.41, "stretching_constant_eV_per_Å2": 7.2}], "principal_stiffnesses_against_moving_that_atom_alone_eV_per_Å2": {"Ta": [15.3, 15.3, 15.3], "Ge in the pure crystal": [12.0, 12.0, 12.0]}}}, "agreement": "At 300 K, 1e20 of these defects per cm³ lower the mean conductivity by 69% in r²SCAN, 68% in HSE06 and 67% in PBEsol. So the methods agree closely on the added resistivity, whose largest value is 1.14 times the smallest. Beside that of the Ge that it replaces, the guest's mean stiffness is 26% higher in r²SCAN, 22% higher in HSE06 and 28% higher in PBEsol. In every method the changes of mass and of the bonds scatter about equally. The lowest resonance is at 2.2 THz in r²SCAN, 2.1 THz in HSE06 and 1.9 THz in PBEsol.", "structure": {"host": {"cell_in_Å": {"r²SCAN": {"a": 5.553}, "HSE06": {"a": 5.546}, "PBEsol": {"a": 5.56}}, "sites_in_r²SCAN": [["Ge", "4a", 0.0, 0.0, 0.0], ["Si", "4c", 0.25, 0.25, 0.25]], "starting_structure": "a calculated one from the Materials Project"}, "the_guest's_place_in_r²SCAN_as_fractions_of_the_cell": [0.0, 0.0, 0.0], "nearby_atoms_in_r²SCAN_in_Å_from_the_guest_with_x_along_a_and_y_in_the_plane_of_a_and_b": [["Ta", 0.0, 0.0, 0.0], ["Si", 1.44, 1.44, 1.44], ["Si", -1.44, -1.44, 1.44], ["Si", -1.44, 1.44, -1.44], ["Si", 1.44, -1.44, -1.44], ["Ge", -2.8, 0.0, -2.8], ["Ge", 2.8, 0.0, 2.8], ["Ge", 2.8, -2.8, 0.0], ["Ge", 0.0, -2.8, -2.8], ["Ge", -2.8, 2.8, 0.0], ["Ge", 0.0, 2.8, 2.8], ["Ge", 2.8, 2.8, 0.01], ["Ge", -2.8, -2.8, 0.01], ["Ge", -0.01, 2.8, -2.8], ["Ge", -0.01, -2.8, 2.8], ["Ge", 2.8, -0.01, -2.8], ["Ge", -2.8, -0.01, 2.8]]}, "notes": {"on all the methods": ["These values are for this defect alone, spread at random, with no clusters or precipitates. The higher concentrations may be far more than the crystal can dissolve.", "A charged defect comes with free carriers or with other defects that balance its charge, and their own scattering is left out, as is any heat that carriers conduct. For a shallow dopant, the free carriers can scatter more than the dopant does.", "Scattering by the defect's spin, or by its hopping between equivalent distortions, is left out.", "Spin–orbit coupling is left out.", "In r²SCAN, the added resistivity at 1e20 per cm³ changes by 1.5% without the finest mesh of wavevectors, by relaxation times, and by 1.6% if the second neighbours' own force constants come from the strain alone.", "In the small supercell, one k-point leaves a force of up to 0.16 eV/Å in r²SCAN on the structure that was relaxed with several. So the defect feels its periodic images strongly there, and the other methods' differences from r²SCAN are less sure.", "The real material's atoms are disordered, which scatters phonons strongly. This ordered model conducts much better, so a defect lowers its conductivity by a larger share.", "The pure crystal's own force constants and scattering rates were calculated once beforehand, in 105 core-hours, which the runs below leave out.", "VASP prints its BRMIX warning once in a charged cell's first, rough run, since that starts from neutral atoms' density. That one is harmless."]}, "run_times": ["r²SCAN relaxation in VASP, 2 runs (64 to 216 atoms): 435 to 1,922 s each on 32 vCPUs (AMD EPYC).", "r²SCAN relaxation in VASP (64 atoms): 85 s on 16 vCPUs (Intel Xeon).", "r²SCAN force constants in VASP (64 atoms): 1,102 s on 16 vCPUs (AMD EPYC).", "the change in the force constants, and the supercell's stability, 4 runs: 1 to 3 s each on 4 vCPUs (AMD EPYC, Intel Xeon).", "r²SCAN force constants in VASP, 2 runs (216 atoms): 1,455 to 3,168 s each on 32 vCPUs (AMD EPYC, Intel Xeon).", "the change in the force constants, matched between the supercells, 3 runs: 1 to 2 s each on 4 vCPUs (Intel Xeon).", "the T-matrix, and the Boltzmann equation in phono3py, 3 runs: 280 to 373 s each on 16 vCPUs (Intel Xeon).", "the scattering's phase shifts, for any resonances, 3 runs: 67 to 120 s each on 16 vCPUs (AMD EPYC, Intel Xeon).", "HSE06 relaxation in VASP (64 atoms): 666 s on 16 vCPUs (AMD EPYC).", "HSE06 single point, with the orbitals' phases, in VASP (64 atoms): 362 s on 16 vCPUs (Intel Xeon).", "HSE06 force constants in VASP, 2 runs (64 atoms): 1,118 to 1,836 s each on 16 vCPUs (AMD EPYC, Intel Xeon).", "PBEsol relaxation in VASP (64 atoms): 123 s on 16 vCPUs (AMD EPYC).", "PBEsol force constants in VASP (64 atoms): 546 s on 16 vCPUs (Intel Xeon)."]}